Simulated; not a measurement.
{"material": "amorphous SiO₂/largely crystalline HfO₂ with an oxide layer of 50% In and 50% Mo", "family": "dipole layers between amorphous silica and largely crystalline hafnia", "design": {"dopant": "Mo", "codopant": "In", "share": 50}, "added_cations_1e14_per_cm2": {"In": 3.63, "Mo": 3.63}, "method": "Learned potentials made this structure. NEP89 quenched the two films, and PET-MAD relaxed them, and then, with every mass set to 25 u, melted the middle of the stack at 5000 K, held it at 3200 K for 4.5 ps, cooled it to 1400 K in 9 ps and then to 100 K, and relaxed it. r²SCAN at 500 eV (PAW, Γ point, dipole correction) then relaxed it for up to 12 steps, towards 0.12 eV/Å. Atoms tagged 0 stayed where the potentials put them, and those tagged 2 moved as one body. The undoped stacks' and crystalline oxides' values were calculated beforehand in the DFT code, with the same PAW files. A threshold shift is the vacuum step of a blank, which is the same stack with a layer of HfO₂, less this stack's.", "check_against_measurements": "This method missed its check: for six elements, differences between mean shifts were 0.32 V off, where 0.25 was allowed and predicting no change gives 0.44. That supports a large change's direction, and not its size. The other quantities are unchecked. No measured shift was compared for In. No measured shift was compared for Mo.", "limits": "There is no silicon channel, gate metal or fixed charge, and the layer was put at the interface by hand. The potentials have no explicit long-range electrostatics. PET-MAD's energies favour large dipoles more than r²SCAN's do, so it probably exaggerates differences between layers. The slab's free faces can set its gap. The melt's height is fixed by an assumed volume for each oxide, which the added thickness mostly repeats.", "note": "This is one small glass. Its step scatters from glass to glass by 0.6 to 1.2 V, depending on the layer, so only the mean of many is a prediction. A state's shares are as the DFT code divides it among the atoms, and another division would give other shares.", "zero_of_the_shifts": "The blank only adds HfO₂ to HfO₂, which should shift nothing, yet its vacuum step lies 0.26 ± 0.05 V from that of the stack with no layer, for an unknown cause. So the zero of these shifts is unsure by about that much, and those from the blank were mostly more negative than the measured ones. This layer's mean shift is negative from the blank and positive from the stack with no layer, so the calculation doesn't show which way it moves a threshold.", "threshold_shift_of_all_cells_V": {"mean": -0.236, "standard_error": 0.079, "cells": 126, "mean_from_the_stack_with_no_layer": 0.022}, "r2SCAN": {"vacuum_step_hafnia_less_silica_eV": -2.029, "slab_gap_eV": 2.576, "highest_filled_state_shares": {"Si": 0.02, "O": 0.96, "Hf": 0.02, "Mo": 0.0, "In": 0.01}, "lowest_empty_state_shares": {"Si": 0.0, "O": 0.37, "Hf": 0.06, "Mo": 0.57, "In": 0.0}, "threshold_shift_V": 0.234, "largest_force_left_eV_per_angstrom": 0.252, "dopants": {"In": {"effective_coordination_number": 4.84, "oxygen_bond_angstrom": 2.126, "share_of_its_oxygens_on_Si": 0.21, "share_of_its_oxygens_on_Hf": 0.43}, "Mo": {"effective_coordination_number": 4.24, "oxygen_bond_angstrom": 1.802, "share_of_its_oxygens_on_Si": 0.06, "share_of_its_oxygens_on_Hf": 0.56}}, "Si_O_Si_bridges": 47, "oxygens_on_one_Si": 3, "O_O_bonds": 0}, "structure_from_the_learned_potentials": {"cell_angstrom": [10.5, 10.5, 30.0], "elements": "Si O O Si O O Si O O O O O O O O O O O Si Si O Si O O O O Si Si O O Si O O Si Si O Si O Si Si O O O O Si Si O O O O O O O Si Si O O O Si Si Si O O Si O O O Si O O O Si O O O O Hf O O O O Hf O O O O Hf O O O O O O Hf O Hf O O Hf O O O O Hf Hf Hf Hf Hf O Hf Hf Hf Hf O Hf Hf Hf O Hf O O O O Hf O Hf O O O O O O O O O O Hf O O Hf O Hf O O O O O O O O O O O O O O Mo O In O O O Mo Mo In Mo O O In In", "tags": "00100110100011011001000010011011101100100111100001101101110010010111010111121121111211222212122221221222112121112122112211122111221212221122211211111111111111111111111111", "positions_angstrom": [[9.808, 4.388, 6.096], [6.827, 3.411, 7.889], [3.187, 7.214, 11.773], [0.954, 9.727, 6.543], [6.502, 7.398, 5.547], [4.925, 6.699, 9.95], [3.005, 4.488, 9.251], [2.878, 5.903, 8.451], [8.648, 7.457, 9.877], [0.759, 0.532, 5.557], [5.803, 4.938, 6.099], [9.678, 7.114, 7.551], [5.421, 5.603, 12.422], [4.406, 0.905, 11.62], [9.866, 4.404, 7.71], [3.032, 8.324, 9.325], [9.592, 1.15, 11.997], [4.779, 7.23, 7.384], [6.358, 0.833, 6.531], [8.657, 0.115, 11.199], [8.28, 4.0, 5.701], [10.03, 7.358, 5.988], [0.396, 3.266, 5.603], [7.738, 0.859, 7.43], [6.154, 4.376, 10.419], [0.888, 8.255, 5.862], [6.811, 3.658, 6.293], [9.706, 7.747, 11.1], [2.443, 9.751, 11.386], [4.859, 0.7, 7.247], [0.077, 4.053, 9.093], [0.014, 9.107, 14.499], [6.168, 2.714, 12.318], [3.263, 0.778, 7.681], [5.83, 3.39, 9.186], [3.308, 4.789, 10.838], [3.914, 7.117, 8.727], [10.159, 9.804, 7.565], [5.908, 1.455, 11.336], [6.037, 6.415, 6.742], [4.265, 3.652, 8.708], [0.078, 3.441, 12.513], [5.975, 1.882, 9.775], [1.642, 3.69, 8.956], [4.258, 6.043, 11.29], [0.844, 1.93, 6.408], [7.196, 6.24, 7.901], [6.655, 10.052, 5.55], [10.175, 5.834, 5.421], [1.784, 1.726, 11.38], [10.463, 5.209, 10.294], [2.39, 1.992, 6.971], [0.758, 7.923, 10.632], [2.965, 0.704, 10.897], [7.415, 8.677, 5.944], [9.122, 9.154, 11.705], [9.75, 2.992, 10.031], [3.146, 0.865, 9.295], [9.21, 0.554, 8.077], [8.287, 7.394, 8.319], [0.496, 1.848, 12.358], [6.299, 2.237, 5.686], [8.869, 8.301, 5.3], [2.326, 8.258, 10.808], [10.222, 1.77, 7.607], [7.176, 4.469, 13.782], [7.089, 0.352, 11.558], [6.663, 4.268, 12.069], [7.6, 8.695, 7.586], [8.962, 0.278, 9.628], [2.43, 9.941, 7.211], [9.706, 4.108, 11.279], [0.887, 10.381, 19.165], [8.145, 5.795, 18.95], [10.108, 5.604, 15.404], [6.194, 9.035, 24.689], [4.306, 4.032, 20.295], [7.915, 8.316, 18.744], [2.696, 9.038, 24.691], [5.598, 2.534, 19.951], [9.83, 8.123, 20.449], [9.807, 9.135, 18.531], [2.31, 7.176, 16.328], [4.44, 6.632, 22.686], [2.838, 5.432, 20.955], [5.684, 7.219, 16.812], [4.439, 2.634, 24.263], [9.692, 6.596, 24.648], [0.942, 9.357, 22.878], [2.692, 3.783, 24.7], [7.622, 7.285, 15.08], [6.19, 1.342, 24.634], [3.863, 7.52, 18.808], [2.693, 10.472, 23.157], [0.935, 1.386, 22.678], [6.194, 10.473, 23.161], [4.438, 1.382, 22.677], [0.133, 3.214, 20.246], [9.694, 10.476, 23.164], [9.694, 9.04, 24.695], [9.646, 5.578, 21.045], [4.443, 9.355, 22.872], [7.943, 1.386, 22.681], [4.444, 7.888, 24.267], [1.123, 1.442, 20.484], [7.886, 1.308, 20.503], [0.94, 2.634, 24.268], [0.943, 6.752, 20.522], [6.187, 3.783, 24.69], [0.697, 6.364, 17.042], [8.037, 7.131, 20.504], [3.923, 6.373, 17.124], [7.945, 7.889, 24.268], [9.544, 3.761, 17.703], [6.191, 5.223, 23.167], [2.691, 5.224, 23.173], [4.524, 7.079, 20.689], [9.979, 0.021, 16.751], [0.943, 7.89, 24.273], [9.69, 1.344, 24.638], [5.73, 5.35, 20.959], [3.016, 2.524, 20.674], [4.392, 4.728, 18.406], [9.692, 5.226, 23.174], [7.946, 6.634, 22.686], [2.594, 9.226, 19.299], [9.683, 0.606, 21.035], [6.297, 0.205, 21.053], [7.943, 4.108, 22.88], [7.947, 9.357, 22.875], [0.499, 5.542, 18.927], [2.693, 6.595, 24.644], [6.242, 7.938, 20.808], [2.688, 1.341, 24.628], [0.942, 4.11, 22.886], [6.196, 6.593, 24.638], [7.607, 6.962, 17.194], [0.955, 1.088, 13.726], [4.438, 4.106, 22.875], [7.941, 2.637, 24.268], [9.69, 3.785, 24.7], [4.485, 0.984, 20.479], [1.086, 7.913, 18.614], [0.938, 6.637, 22.69], [8.763, 1.994, 15.438], [8.232, 4.485, 11.649], [4.538, 5.073, 15.611], [7.232, 4.945, 16.509], [9.651, 6.732, 12.349], [7.309, 10.145, 16.104], [0.984, 2.164, 15.907], [3.829, 2.424, 16.576], [2.637, 0.059, 21.038], [2.027, 4.677, 16.931], [2.588, 8.008, 20.908], [9.615, 7.718, 16.967], [2.165, 2.883, 16.971], [2.112, 10.13, 15.943], [9.481, 7.311, 14.253], [8.456, 0.512, 18.659], [8.088, 3.249, 20.04], [4.112, 10.406, 18.898], [9.449, 4.254, 19.374], [8.062, 0.977, 16.799], [8.706, 4.061, 15.268], [0.644, 0.086, 15.269], [6.755, 2.09, 17.265], [1.766, 2.23, 18.525], [5.531, 3.697, 16.914], [6.071, 5.983, 14.616]]}, "structure_after_r2SCAN": {"cell_angstrom": [10.5, 10.5, 30.0], "elements": "Si O O Si O O Si O O O O O O O O O O O Si Si O Si O O O O Si Si O O Si O O Si Si O Si O Si Si O O O O Si Si O O O O O O O Si Si O O O Si Si Si O O Si O O O Si O O O Si O O O O Hf O O O O Hf O O O O Hf O O O O O O Hf O Hf O O Hf O O O O Hf Hf Hf Hf Hf O Hf Hf Hf Hf O Hf Hf Hf O Hf O O O O Hf O Hf O O O O O O O O O O Hf O O Hf O Hf O O O O O O O O O O O O O O Mo O In O O O Mo Mo In Mo O O In In", "tags": "00100110100011011001000010011011101100100111100001101101110010010111010111121121111211222212122221221222112121112122112211122111221212221122211211111111111111111111111111", "positions_angstrom": [[9.808, 4.388, 6.096], [6.827, 3.411, 7.889], [2.993, 7.232, 11.71], [0.954, 9.727, 6.543], [6.502, 7.398, 5.547], [4.859, 6.722, 9.98], [2.97, 4.469, 9.21], [2.878, 5.903, 8.451], [8.578, 7.484, 9.879], [0.759, 0.532, 5.557], [5.803, 4.938, 6.099], [9.678, 7.114, 7.551], [5.178, 5.663, 12.354], [4.481, 0.826, 11.616], [9.866, 4.404, 7.71], [2.983, 8.323, 9.278], [9.808, 1.076, 12.007], [4.779, 7.23, 7.384], [6.358, 0.833, 6.531], [8.716, 0.198, 11.223], [8.28, 4.0, 5.701], [10.03, 7.358, 5.988], [0.396, 3.266, 5.603], [7.738, 0.859, 7.43], [6.2, 4.458, 10.41], [0.888, 8.255, 5.862], [6.811, 3.658, 6.293], [9.631, 7.781, 11.083], [2.412, 9.785, 11.338], [4.859, 0.7, 7.247], [0.03, 4.053, 9.11], [-0.313, 9.501, 14.53], [5.998, 2.835, 12.368], [3.263, 0.778, 7.681], [5.844, 3.442, 9.197], [3.204, 4.776, 10.797], [3.914, 7.117, 8.727], [10.159, 9.804, 7.565], [5.92, 1.545, 11.392], [6.037, 6.415, 6.742], [4.265, 3.652, 8.708], [0.161, 3.458, 12.466], [5.988, 1.956, 9.829], [1.594, 3.691, 8.941], [4.063, 6.076, 11.248], [0.844, 1.93, 6.408], [7.196, 6.24, 7.901], [6.655, 10.052, 5.55], [10.175, 5.834, 5.421], [1.939, 1.792, 11.434], [10.365, 5.206, 10.31], [2.39, 1.992, 6.971], [0.646, 8.037, 10.562], [3.03, 0.711, 10.896], [7.415, 8.677, 5.944], [8.985, 9.172, 11.742], [9.709, 2.972, 10.032], [3.175, 0.88, 9.296], [9.21, 0.554, 8.077], [8.287, 7.394, 8.319], [0.642, 1.898, 12.396], [6.299, 2.237, 5.686], [8.869, 8.301, 5.3], [2.227, 8.312, 10.729], [10.222, 1.77, 7.607], [6.879, 4.846, 13.715], [7.2, 0.572, 11.661], [6.575, 4.356, 12.086], [7.6, 8.695, 7.586], [8.972, 0.274, 9.64], [2.43, 9.941, 7.211], [9.673, 4.063, 11.303], [0.014, 11.141, 18.921], [7.324, 6.542, 18.693], [9.432, 6.274, 15.281], [5.349, 9.945, 24.387], [3.395, 4.974, 20.046], [7.082, 9.052, 18.43], [1.851, 9.948, 24.388], [4.562, 3.493, 19.237], [8.97, 8.913, 20.172], [8.986, 9.852, 18.263], [1.605, 7.812, 16.053], [3.596, 7.542, 22.384], [1.961, 6.361, 20.669], [5.035, 8.081, 16.44], [3.594, 3.544, 23.96], [8.847, 7.506, 24.345], [0.097, 10.267, 22.575], [1.847, 4.693, 24.398], [7.009, 7.767, 14.716], [5.345, 2.252, 24.331], [3.135, 8.435, 18.463], [1.848, 11.382, 22.855], [0.09, 2.297, 22.375], [5.349, 11.383, 22.858], [3.593, 2.292, 22.375], [-0.755, 4.006, 20.083], [8.849, 11.386, 22.861], [8.849, 9.95, 24.393], [8.791, 6.394, 20.758], [3.598, 10.265, 22.569], [7.098, 2.296, 22.379], [3.599, 8.798, 23.965], [0.283, 2.232, 20.208], [7.127, 2.091, 20.173], [0.095, 3.544, 23.965], [0.156, 7.619, 20.223], [5.342, 4.693, 24.388], [-0.013, 7.073, 16.824], [7.167, 7.938, 20.199], [3.315, 7.238, 16.79], [7.1, 8.799, 23.966], [8.783, 4.477, 17.514], [5.346, 6.133, 22.864], [1.846, 6.134, 22.871], [3.703, 8.032, 20.376], [9.25, 0.596, 16.442], [0.098, 8.801, 23.97], [8.846, 2.254, 24.336], [4.909, 6.256, 20.662], [2.156, 3.459, 20.45], [3.485, 5.72, 18.189], [8.848, 6.136, 22.872], [7.101, 7.545, 22.383], [1.79, 10.107, 18.837], [8.864, 1.391, 20.766], [5.431, 1.213, 20.732], [7.098, 5.019, 22.578], [7.102, 10.267, 22.573], [-0.279, 6.285, 18.713], [1.848, 7.506, 24.341], [5.42, 8.866, 20.538], [1.843, 2.251, 24.326], [0.097, 5.02, 22.583], [5.351, 7.503, 24.336], [6.899, 7.661, 16.861], [1.078, 1.225, 13.824], [3.593, 5.016, 22.573], [7.096, 3.547, 23.965], [8.845, 4.696, 24.397], [3.626, 1.94, 20.109], [0.293, 8.664, 18.349], [0.094, 7.547, 22.387], [8.063, 2.599, 15.239], [8.215, 4.308, 11.829], [3.921, 5.715, 15.498], [6.486, 5.597, 16.364], [9.55, 6.817, 12.357], [6.623, 10.698, 15.754], [0.246, 2.607, 15.634], [3.04, 3.151, 16.479], [1.837, 0.958, 20.712], [1.075, 5.238, 16.613], [1.778, 8.924, 20.536], [8.859, 8.396, 16.748], [1.335, 3.501, 16.712], [1.425, 10.575, 16.494], [8.902, 7.877, 13.96], [7.683, 1.241, 18.35], [7.202, 4.024, 19.748], [3.33, 11.297, 18.584], [8.623, 5.056, 19.172], [7.252, 1.584, 16.478], [8.159, 4.66, 15.338], [0.228, 0.49, 15.332], [5.892, 2.655, 16.844], [0.899, 2.968, 18.317], [4.752, 4.383, 17.028], [5.539, 6.298, 14.388]]}, "run_times": ["melt and quench of 2 cells with the learned potential PET-MAD, 64 runs (170 atoms): 1,964 to 9,350 s each on 4 vCPUs (AMD EPYC, Intel Xeon).", "r²SCAN relaxation, 128 runs (170 atoms): 116 to 1,309 s each on 16 vCPUs (AMD EPYC, Intel Xeon).", "HSE06 single point, 4 runs (170 atoms): 805 to 995 s each on 16 vCPUs (Intel Xeon)."]}